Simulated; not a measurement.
{"formula": "K6AlP3", "space_group": "P2_1/m", "property": "relaxed structure and formation energy", "method": {"name": "r²SCAN+rVV10", "program": "dft"}, "notes": ["A learned potential took the relaxation's first steps, and DFT finished it. No distortion of lower symmetry was looked for, except any that an order of spins or orbitals brings, so the crystal may be unstable against one.", "The hull is built from a list of measured and predicted phases of these elements, in the same method. Most of those were relaxed by a learned potential and then loosely by DFT, which in a few left the potential's cell as it was.", "A label such as K1 counts that element's sites, in the structure's order.", "The formation energy is relative to bcc K, fcc Al and black P (measured enthalpies usually start from red P or else from white P, which lies higher).", "Our list of phases has no other structure of this formula, so none was compared."], "caution": "Some of these results are doubtful; see the notes after them.", "values": {"formation_energy_eV_per_atom": -0.549, "energy_above_hull_meV_per_atom": 0, "cohesive_energy_eV_per_atom": 2.54, "band_gap_eV": 1.0, "gap_is_direct": false, "least_direct_gap_eV": 1.1, "density_g_per_cm3": 2.06, "volume_Å3_per_atom": 28.51, "magnetic_order": "none", "dimensions_of_bonding": 3, "is_polar": false, "nearest_neighbours_Å": {"Al–P": 2.31, "K–K": 3.15, "K–P": 3.22}, "neighbours": {"K1": "5 K (4 at 3.21 to 3.45 and 1 at 3.96 Å), 6 P at 3.35 to 3.87 Å and 2 Al at 3.70 Å [distorted KP₆ trigonal prism]", "K2": "5 K at 3.15 to 3.71 Å, 6 P at 3.39 to 3.85 Å and 2 Al at 3.74 Å", "K3": "4 P (1 at 3.26, 2 at 3.28 and 1 at 3.37 Å) and 7 K at 3.45 to 3.91 Å [KP₄ tetrahedron, angles 100 to 117°]", "K4": "7 K at 3.30 to 3.96 Å, 5 P (1 at 3.34, 2 at 3.51 and 2 at 3.56 Å) and 2 Al at 3.43 Å", "K5": "7 K at 3.30 to 3.91 Å, 5 P at 3.31 to 3.78 Å and 1 Al at 3.89 Å [distorted KP₅ trigonal bipyramid]", "K6": "4 P (2 at 3.22, 1 at 3.32 and 1 at 3.74 Å) and 7 K at 3.33 to 3.90 Å", "Al": "3 P (1 at 2.31, 1 at 2.32 and 1 at 2.36 Å) and 6 K (2 at 3.43, 2 at 3.70 and 2 at 3.74 Å) [AlP₃ trigonal plane]", "P1, P2 and P3": "1 Al at 2.31 to 2.36 Å and 10 K at 3.22 to 3.87 Å"}, "lowest_mixture_of_other_formulas": [{"formula": "K3AlP2", "space_group": "P-1", "share_of_atoms": 0.6, "formation_energy_eV_per_atom": -0.635, "structure_is_from": "the Materials Project"}, {"formula": "K3P", "space_group": "P6_3/mmc", "share_of_atoms": 0.4, "formation_energy_eV_per_atom": -0.36, "structure_is_from": "the Materials Project"}], "energy_above_that_mixture_meV_per_atom": -24}, "structure": {"cell": {"a": 9.462, "b": 5.591, "c": 10.968, "beta": 100.67}, "sites": [["K", "2e", 0.0351, 0.25, 0.0716], ["K", "2e", 0.0555, 0.25, 0.4621], ["K", "2e", 0.3655, 0.25, 0.9811], ["K", "2e", 0.3888, 0.25, 0.3293], ["K", "2e", 0.4059, 0.25, 0.6326], ["K", "2e", 0.7586, 0.25, 0.221], ["Al", "2e", 0.8233, 0.25, 0.7209], ["P", "2e", 0.0707, 0.25, 0.7736], ["P", "2e", 0.6779, 0.25, 0.8744], ["P", "2e", 0.7126, 0.25, 0.5138]], "relaxed_in": "r²SCAN+rVV10", "before_relaxation": {"source": "a guess, made by putting other elements into another crystal's structure, and relaxing or resizing it with learned potentials", "space_group": "P2_1/m", "cell": {"a": 9.595, "b": 5.64, "c": 11.022, "beta": 100.87}, "sites": [["K", "2e", 0.0281, 0.25, 0.0693], ["K", "2e", 0.062, 0.25, 0.4685], ["K", "2e", 0.3635, 0.25, 0.9802], ["K", "2e", 0.3851, 0.25, 0.3276], ["K", "2e", 0.4147, 0.25, 0.6345], ["K", "2e", 0.7653, 0.25, 0.2276], ["Al", "2e", 0.8246, 0.25, 0.7211], ["P", "2e", 0.0691, 0.25, 0.7741], ["P", "2e", 0.682, 0.25, 0.8751], ["P", "2e", 0.7122, 0.25, 0.5137]]}}, "notes_on_the_results": {"notes": ["The relaxed crystal is itself among the listed phases, one built by analogy with a form of Rb₆AlSb₃.", "No moments survive from a start with parallel spins.", "The band gap is indirect, from the zone-boundary point k = (0.5, 0, 0) to Γ. The least direct gap lies at Γ. Here k is in the reciprocal axes of the conventional cell.", "At its size, the gap in r²SCAN+rVV10 is typically 20 to 40% too narrow, by our tests, and can be under half the real one."], "on_the_method": {"known_error": "On compounds with a large volume per atom in our tests, it missed measured formation enthalpies by 0.06 eV per atom and volumes by 1.7% on average. Its competing phases and elements may have used any of our builds. Put on one zero, their energies agreed within 0.13 meV per atom in nine of ten, but about one magnetic run in fifty ended in another state."}}, "run_times": {"relaxation_and_ground_state": ["The learned potential PET-MAD, first guess at the structure, which DFT may not use (20 atoms): 14 s on 4 vCPUs (AMD EPYC).", "r²SCAN+rVV10 single point, 2 runs (20 atoms): 14 s (18 k-points, spin-polarised) and 17 s (72 k-points) on 16 vCPUs (Intel Xeon).", "r²SCAN+rVV10 relaxation (20 atoms, 18 k-points, 5 steps): 8 s on 16 vCPUs (AMD EPYC).", "r²SCAN+rVV10 single point with band energies, 3 runs (20 atoms, 18 k-points): from 9 s (bands at 61 k-points) to 12 s (bands at 20 k-points) on 16 vCPUs, summing to 32 s.", "Together these used 20 vCPU-minutes."]}}